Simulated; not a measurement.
{"fragment": "BH2N(CH3)2", "formula": "BC2H8N", "face": "Mo(110)", "about": "Part of a network of reactions for the thermal atomic layer deposition of Mo on itself. The slab was cut from the crystal at rev-vdW-DF2's lattice (a = 3.149 Å), and is 6.7 Å thick, with its lowest 50% of atoms held. In rev-vdW-DF2's tests of this slab with Cl, CO and an adatom, a finer k-mesh than the energies' moved an energy of adsorption by up to 0.03 eV (1.5%), a wider cell (where the site was the same) by 0.02 eV (0.8%), and more held layers by 0.02 eV (0.9%), where the percentages are of those energies' mean size. ", "method": "Plane-wave PAW DFT. rev-vdW-DF2 made the structures and vibrations, from starts that learned potentials proposed, and r²SCAN+rVV10, optB88-vdW and RPBE are single points on those structures. optB88-vdW is close kin to rev-vdW-DF2, so their agreement shows little, and RPBE has no dispersion, so it binds large fragments too weakly. A star marks what is adsorbed. Each fragment is alone in its cell on a clean face, where a film that grows is crowded and rough. Energies are electronic, with no zero-point energy unless they say so. The slab is Mo64, with its lowest 32 atoms held, in a cell of 1.12 nm² by 25 Å, with a dipole correction. Its k-mesh is 2×2 shifted for structures and 3×3 for energies, which are extrapolated from a Gaussian smearing of 0.2 eV. Each energy had a search for lower electronic states. rev-vdW-DF2's also tested for a magnet, and the other methods have spin only where it found one. Free molecules and solids were relaxed in rev-vdW-DF2 too, in cells and meshes of their own, and each method has one cutoff for them and the slab. Atoms count as bonded within 1.22 times the sum of their covalent radii plus 0.1 Å, and hollows of different stacking aren't told apart. Wavenumbers are with the slab held still, so by the reduced mass the stretch of a bond to one of its atoms is too low, by up to about half where that atom is much the lighter.", "search": "The learned potential PET-MAD relaxed 112 starts, which were made by docking it at random sites. It then tried 64 changes to the lowest. Another learned potential relaxed 144 more starts. DFT relaxed 2 of the proposed structures.", "known_errors": ["Against 9 binding energies of H, O and small molecules on Ru, Rh and Ir, derived from measurements, the mean absolute error was 0.33 eV (29% of the mean size) in rev-vdW-DF2, 0.49 (43%) in r²SCAN+rVV10, 0.33 (29%) in optB88-vdW and 0.29 (25%) in RPBE. In rev-vdW-DF2, all of them were too strong. RPBE's error is mostly that of NH₃ and two alkanes, which it binds too weakly or not at all. In rev-vdW-DF2, 7 differences between them of over 0.2 eV (0.61 on average) were 25% off, and 100% had the right sign. So rev-vdW-DF2 missed our pass mark (0.2 eV and 25%, with differences under 50% off and 85% right in sign). Trends between faces are barely tested. No measured case had a halogen, a precursor or a large ligand, or was on Mo or a compound.", "A random 75 early fragments were searched again, about three times as hard and from another seed. In rev-vdW-DF2 that found a state over 0.1 eV lower (3% of a mean formation energy) in 6 of them, by at most 0.8 eV. The larger ones among them had had about 50 to 65 starts on PET-MAD, where later ones have 112."], "first_starts_that_became_something_else_on_PET-MAD": {"BN(CH3)2* + 2 H*": 5, "BHN(CH3)2* + H*": 1}, "adsorption_energy_eV": {"reaction": "BH2N(CH3)2(g) → BH2N(CH3)2*", "rev-vdW-DF2": -2.5, "r²SCAN+rVV10": -2.77, "optB88-vdW": -2.39, "RPBE": -1.35, "range": "1.42 eV, 63% of their mean size (0.38 eV without RPBE)", "signs": "agree"}, "formation_energy_eV": {"reaction": "BH3(g) + NH3(g) + 2 CH4(g) → BH2N(CH3)2* + 3 H2(g)", "rev-vdW-DF2": -2.29, "r²SCAN+rVV10": -2.29, "optB88-vdW": -2.19, "RPBE": -0.63, "range": "1.66 eV, 90% of their mean size (0.10 eV without RPBE)", "signs": "agree"}, "desorption": {"about": "Whole, by detailed balance with an ideal gas, assuming that every collision sticks with no barrier, on 15 sites a nm². It may react sooner. The adsorbate's atoms vibrate harmonically on a rigid slab, with imaginary modes and those under 50 cm⁻¹ raised to that, which understates the entropy of what is loosely bound.", "°C": [200, 300, 400], "rev-vdW-DF2_zero_point_change_on_adsorbing_eV": -0.01, "free_energy_of_adsorption_at_10_Pa_eV": {"rev-vdW-DF2": [-1.17, -0.89, -0.61], "r²SCAN+rVV10": [-1.44, -1.15, -0.87], "optB88-vdW": [-1.06, -0.77, -0.5], "RPBE": [-0.01, 0.27, 0.55]}, "log10_rate_constant_per_s": {"rev-vdW-DF2": [-8.4, -3.8, -0.6], "r²SCAN+rVV10": [-11.3, -6.2, -2.6], "optB88-vdW": [-7.2, -2.8, 0.2], "RPBE": [3.9, 6.4, 8.1], "range": [15.2, 12.6, 10.7], "range_without_RPBE": [4.1, 3.4, 2.8]}}, "in_rev-vdW-DF2": {"bonded": "B to 3 Mo; H to 1 Mo (×2); N to 1 Mo", "bonds_to_the_slab_Å": {"B1–Mo(s)": [2.32, 2.34, 2.38], "H2–Mo(s)": [1.96], "H3–Mo(s)": [1.93], "N4–Mo(s)": [2.28]}, "own_bonds_Å": {"B1–H2": 1.29, "B1–H3": 1.29, "B1–N4": 1.51, "N4–C5": 1.48, "N4–C9": 1.47}, "bader_charge_e": -0.61, "bader_charges_e": {"B1": 1.11, "N4": -1.35, "C5": 0.3, "C9": 0.31}, "work_function_eV": {"clean": 4.84, "with_it": 4.12}, "d_band_centre_of_the_bonded_atoms_when_clean_eV": -0.21, "largest_move_of_a_slab_atom_Å": 0.12, "wavenumbers_cm-1": "78 124 159 220 251 258 275 365 440 484 505 662 785 887 989 1009 1073 1110 1129 1208 1236 1308 1376 1396 1406 1425 1428 1443 1822 1903 2871 2895 2930 2962 2994 3001", "poses_and_their_eV_above_it_on_the_structures_mesh": [["B to 3 Mo; H to 1 Mo (×2); N to 1 Mo", 0.0], ["B to 3 Mo; H to 1 Mo (×2); N to 1 Mo", 0.14]], "structure_Å": "B1 0.00 0.00 1.69; H2 -0.20 -1.24 1.97; H3 -1.06 0.70 1.93; N4 1.22 0.61 2.34; C5 1.04 1.85 3.13; H6 0.32 2.51 2.62; H7 0.66 1.61 4.14; H8 2.01 2.37 3.22; C9 2.13 -0.30 3.06; H10 2.21 -1.26 2.52; H11 1.73 -0.52 4.07; H12 3.13 0.14 3.14; Mo(s) 1.54 0.88 0.10; Mo(s) -0.26 -1.66 0.06; Mo(s) -1.30 0.97 0.04"}, "run_times": ["a search for a fragment's poses with the learned potential PET-MAD (76 atoms): 224 s on 16 vCPUs (AMD EPYC).", "relaxations with a learned potential, and not DFT (76 atoms): 24 s on one shared H100.", "rev-vdW-DF2 relaxation of a slab, 3 runs (64 to 76 atoms): 29 to 128 s each on 16 vCPUs (AMD EPYC).", "rev-vdW-DF2 single point on a slab, with a search for lower electronic states, 3 runs (64 to 76 atoms): 20 to 387 s each on 16 vCPUs (AMD EPYC).", "r²SCAN+rVV10 single point on a slab, with a search for lower electronic states, 2 runs (64 to 76 atoms): 166 to 185 s each on 16 vCPUs (AMD EPYC).", "optB88-vdW single point on a slab, with a search for lower electronic states, 2 runs (64 to 76 atoms): 41 to 67 s each on 16 vCPUs (AMD EPYC).", "RPBE single point on a slab, with a search for lower electronic states, 2 runs (64 to 76 atoms): 45 to 51 s each on 16 vCPUs (AMD EPYC).", "rev-vdW-DF2 force constants of an adsorbate by finite differences in the DFT code, 2 runs (76 atoms): 603 to 659 s each on 16 vCPUs (AMD EPYC)."]}